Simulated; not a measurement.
{"formula": "Sc8As4Se3", "space_group": "C2/m", "property": "surface energy and work function", "of": {"face": "(1 1 0)", "terminations": ["3 Sc (out of 4 Sc), with As2Se2 at 1.56 Å beneath it as cut", "Sc (out of 4 Sc), with As2Se at 1.54 Å, 4 Sc at 3.10 Å and As2Se2 at 4.67 Å beneath it as cut"]}, "method": {"name": "r²SCAN on a slab", "program": "dft", "known_error": "In our r²SCAN tests, work functions were 0.2 eV too low on average and up to 0.7 (37 faces of 16 crystals), and five elements' mean surface energies within 21% of measurement; compounds' are untested."}, "notes": ["The surface stress is rough: in our test on one face of a metal, it went from 0.8 to 1.9 N/m with the mesh and the thickness.", "The cut shares one plane's atoms unevenly between the two sides, and a face that ends in a whole plane can have very different values.", "The cut breaks 9.8 Sc–As (2.67 to 2.72 Å) and 7.8 Sc–Se (2.71 to 2.77 Å) bonds per nm², for the two new faces together.", "The slab's two sides differ, so its energy and stress are their means, and any pair of numbers is in the order of the terminations.", "The slab is bare and stoichiometric. A learned potential (PET-OMat) chose its cut and starting positions, from which r²SCAN relaxed it, with its middle held. A reconstruction may have been missed, and no other thickness was tried."], "values": {"mean_surface_energy_J_per_m2": 1.37, "work_function_eV": [2.96, 2.5], "mean_tensile_surface_stress_averaged_over_directions_N_per_m": -0.5, "outer_atoms_move_out_from_slab_middle_A": [{"Sc": -0.27}, {"Sc": -0.42}]}, "structure": {"cell": {"a": 10.84, "b": 10.855, "c": 7.668, "beta": 134.85}, "sites": [["Sc", "4g", 0, 0.2464, 0], ["Sc", "4h", 0, 0.2551, 0.5], ["Sc", "4i", 0.2474, 0, 0.4881], ["Sc", "4i", 0.2515, 0, 0.0056], ["As", "2a", 0, 0, 0], ["As", "2d", 0, 0.5, 0.5], ["As", "4e", 0.25, 0.25, 0], ["Se", "2c", 0, 0, 0.5], ["Se", "4f", 0.25, 0.25, 0.5]], "relaxed_in": "r²SCAN", "starting_structure": "a calculated one from the Alexandria database", "slab": {"atoms": 30, "thickness_A": 12.5, "surface_cell": {"a": 7.67, "b": 7.67, "gamma": 60.1}}}, "ground_state": {"method": "r²SCAN", "program": "dft", "energy_above_hull_meV_per_atom": 52, "magnetic_order": "none"}, "run_times": {"this_property": ["The learned potential PET-OMat, first guess at the structure, which DFT may not use (15 atoms): 10 s on 4 vCPUs (Intel Xeon).", "The learned potential PET-OMat, screening and relaxations of candidate slabs, 3 runs (at most 112 atoms): from 31 s (1 face) to 1.8 min (12 faces) on 16 vCPUs, summing to 3.4 min.", "r²SCAN relaxation in a fixed cell (30 atoms, 25 k-points, cell with vacuum, 5 steps): 4.2 min on 4 vCPUs (Intel Xeon Platinum 8375C).", "r²SCAN relaxation in a fixed cell, 2 runs (30 atoms, 25 k-points, cell with vacuum): 42 s (4 steps) and 2.7 min (8 steps) on 16 vCPUs (AMD EPYC).", "r²SCAN single point, 2 runs: 1.7 min (15 atoms, 768 k-points) and 2.4 min (30 atoms, 64 k-points, cell with vacuum) on 4 vCPUs (Intel Xeon 6975P-C).", "r²SCAN single point, 4 runs: from 65 s (15 atoms, 768 k-points) to 82 s (30 atoms, 64 k-points, cell with vacuum) on 16 vCPUs, summing to 4.7 min.", "Together these used 3.6 vCPU-hours.", "These runs were for 3 cuts of its faces together."]}}